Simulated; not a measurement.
{"fragment": "CH3C(C)CH3", "formula": "C4H6", "face": "NiAl(110)", "about": "Part of a network of reactions for the thermal atomic layer deposition of NiAl on itself. The slab was cut from the crystal at rev-vdW-DF2's lattice (a = 2.881 Å), and is 6.2 Å thick, with its lowest 50% of atoms held and Al and Ni outermost. In rev-vdW-DF2 it had the lowest surface energy of 8 endings of 5 low-index faces that aren't polar, each in its smallest cell, at chemical potentials midway between those of the film's equilibria with its two neighbouring solids. In rev-vdW-DF2's tests of this slab with Cl, CO and an adatom, a finer k-mesh than the energies' moved an energy of adsorption by up to 0.02 eV (1.2%), a wider cell (where the site was the same) by 0.01 eV (1.1%), and more held layers by 0.04 eV (2.9%), where the percentages are of those energies' mean size.", "method": "Plane-wave PAW DFT. rev-vdW-DF2 made the structures and vibrations, from starts that learned potentials proposed, and r²SCAN+rVV10, optB88-vdW and RPBE are single points on those structures. optB88-vdW is close kin to rev-vdW-DF2, so their agreement shows little, and RPBE has no dispersion, so it binds large fragments too weakly. A star marks what is adsorbed. Each fragment is alone in its cell on a clean face, where a film that grows is crowded and rough. Energies are electronic, with no zero-point energy unless they say so. The slab is Al32Ni32, with its lowest 32 atoms held, in a cell of 0.94 nm² by 22.5 Å, with a dipole correction. Its k-mesh is 2×2 shifted for structures and 3×3 for energies, which are extrapolated from a Gaussian smearing of 0.2 eV. Each energy had a search for lower electronic states. rev-vdW-DF2's also tested for a magnet, and the other methods have spin only where it found one. Free molecules and solids were relaxed in rev-vdW-DF2 too, in cells and meshes of their own, and each method has one cutoff for them and the slab. Atoms count as bonded within 1.22 times the sum of their covalent radii plus 0.1 Å, and hollows of different stacking aren't told apart. Wavenumbers are with the slab held still, so by the reduced mass the stretch of a bond to one of its atoms is too low, by up to about half where that atom is much the lighter.", "search": "The learned potential PET-MAD relaxed 112 starts, which were made by docking it at random sites. It then tried 64 changes to the lowest. Another learned potential relaxed 144 more starts. DFT relaxed 5 of the proposed structures.", "known_errors": ["Against 9 binding energies of H, O and small molecules on Ru, Rh and Ir, derived from measurements, the mean absolute error was 0.33 eV (29% of the mean size) in rev-vdW-DF2, 0.49 (43%) in r²SCAN+rVV10, 0.33 (29%) in optB88-vdW and 0.29 (25%) in RPBE. In rev-vdW-DF2, all of them were too strong. RPBE's error is mostly that of NH₃ and two alkanes, which it binds too weakly or not at all. In rev-vdW-DF2, 7 differences between them of over 0.2 eV (0.61 on average) were 25% off, and 100% had the right sign. So rev-vdW-DF2 missed our pass mark (0.2 eV and 25%, with differences under 50% off and 85% right in sign). Trends between faces are barely tested. No measured case had a halogen, a precursor or a large ligand, or was on Mo or a compound.", "A random 75 early fragments were searched again, about three times as hard and from another seed. In rev-vdW-DF2 that found a state over 0.1 eV lower (3% of a mean formation energy) in 6 of them, by at most 0.8 eV. The larger ones among them had had about 50 to 65 starts on PET-MAD, where later ones have 112."], "formation_energy_eV": {"reaction": "4 CH4(g) → CH3C(C)CH3* + 5 H2(g)", "rev-vdW-DF2": 3.58, "r²SCAN+rVV10": 3.92, "optB88-vdW": 3.57, "RPBE": 4.75, "range": "1.18 eV, 30% of their mean size (0.35 eV without RPBE)", "signs": "agree"}, "in_rev-vdW-DF2": {"bonded": "C to 2 Al and 2 Ni", "bonds_to_the_slab_Å": {"C1–Ni(s)": [1.99, 1.99], "C1–Al(s)": [2.19, 2.19]}, "own_bonds_Å": {"C1–C2": 1.38, "C2–C3": 1.5, "C2–C7": 1.5}, "bader_charge_e": -1.0, "bader_charges_e": {"C1": -1.09, "C2": -0.01, "C3": 0.0, "C7": 0.0}, "work_function_eV": {"clean": 4.89, "with_it": 4.13}, "d_band_centre_of_the_bonded_atoms_when_clean_eV": -1.53, "largest_move_of_a_slab_atom_Å": 0.2, "wavenumbers_cm-1": "29 51 73 83 106 212 269 288 423 449 587 820 895 917 1033 1039 1183 1329 1335 1377 1402 1408 1428 1464 2903 2911 2954 2957 3016 3019", "poses_and_their_eV_above_it_on_the_structures_mesh": [["C to 2 Al and 2 Ni", 0.0], ["C to 1 Al and 2 Ni", 0.05], ["C to 2 Al and 2 Ni; C to 1 Ni", 0.05], ["C to 2 Al and 1 Ni", 0.18]], "structure_Å": "C1 0.00 0.00 1.01; C2 0.01 -0.01 2.39; C3 -0.71 -1.05 3.20; H4 -1.11 -1.85 2.58; H5 -1.54 -0.58 3.75; H6 -0.04 -1.47 3.97; C7 0.75 1.02 3.20; H8 1.61 0.55 3.71; H9 1.13 1.84 2.58; H10 0.10 1.43 4.00; Al(s) -1.61 1.14 0.04; Al(s) 1.60 -1.14 0.04; Ni(s) 0.94 1.33 -0.13; Ni(s) -0.95 -1.33 -0.12"}, "run_times": ["a search for a fragment's poses with the learned potential PET-MAD (74 atoms): 356 s on 16 vCPUs (AMD EPYC).", "relaxations with a learned potential, and not DFT (74 atoms): 13 s on one shared H100.", "rev-vdW-DF2 relaxation of a slab, 6 runs (64 to 74 atoms): 23 to 169 s each on 16 vCPUs (AMD EPYC).", "rev-vdW-DF2 single point on a slab, with a search for lower electronic states, 4 runs (64 to 74 atoms): 11 to 231 s each on 16 vCPUs (AMD EPYC).", "r²SCAN+rVV10 single point on a slab, with a search for lower electronic states, 2 runs (64 to 74 atoms): 71 to 113 s each on 16 vCPUs (AMD EPYC).", "optB88-vdW single point on a slab, with a search for lower electronic states, 2 runs (64 to 74 atoms): 18 to 47 s each on 16 vCPUs (AMD EPYC).", "RPBE single point on a slab, with a search for lower electronic states, 2 runs (64 to 74 atoms): 17 to 41 s each on 16 vCPUs (AMD EPYC).", "rev-vdW-DF2 force constants of an adsorbate by finite differences in the DFT code, 2 runs (74 atoms): 383 to 472 s each on 16 vCPUs (AMD EPYC)."]}